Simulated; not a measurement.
{"formula": "Gd5Pt3", "space_group": "P6_3/mcm", "property": "Raman spectrum", "method": {"name": "harmonic modes at Γ, from force constants by displacements in r²SCAN", "program": "The DFT code, with our own scripts for the modes and their symmetries", "known_error": "In our tests on 8 metals, half of 23 measured Raman lines were met within 2.1%, but three were 13 to 15% off; none of those crystals had an imaginary mode at Γ."}, "notes": ["The lines' areas aren't calculated.", "Scattering by magnons is left out.", "A negative frequency is an imaginary one.", "The k-points can move a metal's low modes far: in our tests a denser mesh raised one by half in one metal, and made a large imaginary one real in another.", "The values leave out spin–orbit coupling.", "The remaining notes are on the crystal's structure and ground state.", "r²SCAN can choose the wrong magnetic order in a metal."], "caution": "Some of these results are doubtful; see the notes after them.", "structure": {"cell": {"a": 8.469, "c": 6.4}, "sites": [["Gd", "4d", "1/3", "2/3", 0], ["Gd", "6g", 0.2555, 0, 0.25], ["Pt", "6g", 0.609, 0, 0.25]], "relaxed_in": "r²SCAN", "starting_structure": "a calculated one from the Open Quantum Materials Database"}, "values": {"lines_allowed_by_symmetry": 10, "strongest_line_cm-1": null, "strongest_line_percent_of_area": null, "strongest_line_efficiency_1e-9_per_cm_per_sr": null, "total_efficiency_1e-9_per_cm_per_sr": null, "lines": [{"frequency_cm-1": -43, "symmetry": "E1g", "kinetic_energy_and_motion": "Pt 78%, Gd 22%"}, {"frequency_cm-1": 32, "symmetry": "E1g", "kinetic_energy_and_motion": "Gd 81%, Pt 19%"}, {"frequency_cm-1": 50, "symmetry": "E2g", "kinetic_energy_and_motion": "Gd 98%"}, {"frequency_cm-1": 67, "symmetry": "E2g", "kinetic_energy_and_motion": "Pt 67%, Gd 33%"}, {"frequency_cm-1": 79, "symmetry": "E1g", "kinetic_energy_and_motion": "Gd 98%"}, {"frequency_cm-1": 81, "symmetry": "E2g", "kinetic_energy_and_motion": "Pt 94%"}, {"frequency_cm-1": 84, "symmetry": "A1g", "kinetic_energy_and_motion": "Pt 90%"}, {"frequency_cm-1": 102, "symmetry": "E2g", "kinetic_energy_and_motion": "Gd 63%, Pt 37%"}, {"frequency_cm-1": 104, "symmetry": "A1g", "kinetic_energy_and_motion": "Gd 90%"}, {"frequency_cm-1": 136, "symmetry": "E2g", "kinetic_energy_and_motion": "Gd 100%"}], "optical_modes_by_where_symmetry_allows_them": {"Raman": "2A1g + 3E1g + 5E2g", "infrared": "2A2u + 4E1u", "neither Raman nor infrared": "3A2g + B1g + 3B1u + 2B2g + 2B2u + 3E2u"}}, "ground_state": {"method": "r²SCAN", "program": "dft", "energy_above_hull_meV_per_atom": 38, "magnetic_order": "ferromagnetic"}, "notes_on_the_results": {"notes": ["In r²SCAN the crystal has no gap, so any laser would be in resonance.", "An imaginary frequency means that in r²SCAN the crystal would distort along that vibration. Moving the atoms along the vibration at 43i cm⁻¹ would lower the space group to C2/c or C2/m, or further, depending on how its components are combined.", "An imaginary mode, A2u at 11i cm⁻¹, isn't Raman-active, and so isn't among the lines.", "Its harmonic spectrum, by frozen waves, has a mode of 47i cm⁻¹ at M, so the crystal may distort at 0 K, and all of this is for the undistorted structure. r²SCAN can invent an imaginary mode in a magnetic metal: in our test it gave a stable ferromagnet (hcp Co) a large one, in two programs."]}, "run_times": {"this_property": ["r²SCAN finite-difference Γ-point phonons with their ground state (16 atoms, 288 k-points, spin-polarised): 40 min on 16 vCPUs (Intel Xeon)."]}}